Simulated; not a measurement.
{"material": "Nb on InP(001)", "family": "semiconductors under one contact", "design": {"semiconductor": "InP", "face": "(001)", "contact": "Nb"}, "name": "Nb on InP(001)", "semiconductor": "InP", "semiconductor_face": "(001)", "contact": "Nb", "contact_structure": "bcc", "contact_space_group": "Im-3m", "spin": "none, so any magnetic order is left out", "terminating_element": null, "segregated_element": null, "method": "Periodic cells of alternating semiconductor and contact, each with two interfaces and its own orientation of the contact, which takes the strain. The learned potential PET-MAD chose each cell's endings and arrangement. Our DFT code then relaxed all but the semiconductor's middle in r²SCAN (PAW, 480 eV). A barrier joins r²SCAN's Fermi level to the bulk's HSE06 band edges through the electrostatic potential in that middle, with spin–orbit coupling in the valence edge. It and the interface energy are means of the cell's two interfaces. The interface energy is against the bulk semiconductor and the strained contact, whose strain energy is the learned potential's, at the chemical potentials given, and against the pure element for any added atoms. A relaxation has settled once its forces are under 0.12 eV/Å and the next step promises under 0.03 eV, or once they are under 0.35 eV/Å and two steps have gained under 0.03 eV.", "check_against_measurements": {"summary": "The calculated electron barriers were compared with 84 published values, for cleanly laid metals and a few silicides on 16 semiconductors, and their difference between two semiconductors under one contact was 0.42 eV off (root mean square), or 0.38 eV without two partly finished cases. Diamond, SiC, GaN and ZnO were then set aside, as their barriers had been 0.6 to 1.2 eV off in separate checks of changing the contact, and on the other eleven it was 0.30 eV off, against 0.58 eV for predicting none, with barriers that were 0.16 eV too low on average, and nearly 0.4 eV on ZnS, ZnTe and CdTe. The difference between two contacts on one III–V crystal was worse than predicting none, and so was that between two nitrides or other such compounds on Si or Ge. On Ge, counting a later comparison, six of the seven contacts that were calculated under 0.35 eV measure 0.49 to 0.60. The ordered alloys, InAs, GaSb, AlSb, AlP, BP, BAs, BeTe, CdSe, the polar faces of CdS, compound contacts on any of these but Si and Ge, hole barriers, interface energies and the effect of changing the face are unchecked.", "properties": {"electron barrier": {"bar": "missed, with an error in a change of 0.42 eV, against a bar of 0.40 and 1.50 for predicting no change, once two partly finished cases are counted", "least_change_taken_as_resolved": "0.45 eV"}}, "failed": {"a barrier's change between two contacts on one III–V crystal": "an error in a change of 0.22 eV, against a bar of 0.40 and 0.17 for predicting no change", "a barrier's change between two nitrides or other such compounds on Si or Ge": "an error in a change of 0.36 eV, against a bar of 0.40 and 0.26 for predicting no change"}}, "notes": ["every interface is clean and at 0 K; the search lets the outer 3 to 4 Å of each crystal mix, which for a reactive metal can take up most or all of the contact, as that may be only 11 Å thick", "the search is short and can miss the lowest arrangement, and the barriers have no image lowering or band bending", "the k-mesh is shifted to leave out the zone's centre, so states at a band's very edge aren't sampled; a negative barrier means that the Fermi level lies in the band, and its size is rough", "VASP supplied the band edges' small steps from the k-mesh to the true extrema, and the spin–orbit shift"], "caution": "Some of these results are doubtful; see the notes after them.", "electron_barrier_eV": 0.34, "hole_barrier_eV": 0.99, "hse06_band_gap_eV": 1.34, "interface_energy_J_per_m2": -0.58, "values_are": "means over the cells", "cells_without_a_result": 0, "barrier_standard_error_eV": 0.12, "barrier_standard_error_is": "from the difference between a cell's two interfaces", "chemical_potentials_against_the_elements_eV": {"In": -0.38, "P": -0.38, "Nb": 0.0}, "cells": [{"contact_face": "(100)", "contact_strains_percent": [-0.1, -0.1], "area_angstrom2": 87.1, "formula": "In40Nb64P48", "electron_barrier_eV": 0.26, "hole_barrier_eV": 1.07, "interface_energy_J_per_m2": -0.76, "k_mesh": [4, 4, 1], "largest_force_eV_per_angstrom": 0.036, "relaxation_settled": true, "thickest_mixed_layer_angstrom": 0.0, "contact_atoms": 64, "contact_atoms_over_3.6_angstrom_from_the_semiconductors": 35, "structure_from_the_learned_potential": {"lattice_angstrom": [[4.174, 8.349, 0.0], [-8.349, 4.174, 0.0], [3.661, -1.913, 38.313]], "species": ["Nb", "Nb", "Nb", "Nb", "Nb", "Nb", "Nb", "Nb", "Nb", "Nb", "Nb", "Nb", "Nb", "Nb", "Nb", "Nb", "P", "P", "P", "P", "P", "P", "P", "In", "In", "In", "In", "In", "P", "P", "P", "P", "P", "In", "In", "In", "In", "In", "P", "P", "P", "P", "P", "In", "In", "In", "In", "In", "P", "P", "P", "P", "P", "In", "In", "In", "In", "In", "P", "P", "P", "P", "P", "In", "In", "In", "In", "In", "P", "P", "P", "P", "P", "In", "In", "In", "In", "In", "P", "P", "P", "P", "P", "In", "In", "In", "In", "In", "P", "P", "P", "P", "P", "In", "In", "In", "In", "In", "P", "P", "P", "P", "P", "P", "Nb", "Nb", "Nb", "Nb", "Nb", "Nb", "Nb", "Nb", "Nb", "Nb", "Nb", "Nb", "Nb", "Nb", "Nb", "Nb", "Nb", "Nb", "Nb", "Nb", "Nb", "Nb", "Nb", "Nb", "Nb", "Nb", "Nb", "Nb", "Nb", "Nb", "Nb", "Nb", "Nb", "Nb", "Nb", "Nb", "Nb", "Nb", "Nb", "Nb", "Nb", "Nb", "Nb", "Nb", "Nb", "Nb", "Nb", "Nb"], "cartesian_positions_angstrom": [[-2.093, 10.794, -15.194], [2.113, 8.694, -15.173], [-1.048, 7.645, -15.158], [-7.31, 5.577, -15.11], [-0.009, 4.522, -15.109], [-3.125, 3.494, -15.119], [-4.181, 6.622, -15.118], [-5.226, 9.731, -15.107], [-3.114, 8.686, -13.474], [-6.288, 7.668, -13.425], [0.031, 9.75, -13.436], [-4.166, 11.823, -13.405], [-5.209, 4.551, -13.383], [1.041, 6.604, -13.365], [-2.098, 5.589, -13.248], [-1.063, 2.457, -13.237], [-2.069, 10.763, -12.554], [2.086, 8.644, -12.537], [-1.008, 7.713, -12.52], [-7.325, 5.552, -12.443], [0.046, 4.555, -12.426], [-3.193, 3.494, -12.423], [-4.222, 6.717, -12.361], [2.548, 6.297, -10.647], [-2.13, 6.151, -10.377], [-1.689, 2.166, -10.355], [-6.043, 6.225, -10.248], [-2.935, 10.439, -10.124], [2.089, 4.244, -8.974], [2.107, 8.342, -8.962], [-2.136, 8.292, -8.918], [-6.249, 4.144, -8.805], [-2.078, 4.153, -8.767], [0.01, 8.357, -7.485], [-4.167, 4.127, -7.313], [-4.208, 8.316, -7.389], [-0.06, 0.042, -7.364], [0.05, 4.205, -7.374], [-4.176, 2.028, -5.903], [-4.182, 6.249, -5.9], [-4.175, 10.432, -5.932], [0.006, 2.117, -5.898], [0.012, 6.3, -5.93], [2.087, 6.262, -4.428], [-2.087, 2.087, -4.428], [-2.087, 6.262, -4.428], [-2.087, 10.436, -4.428], [-6.262, 6.262, -4.428], [2.087, 8.349, -2.952], [-2.087, 4.174, -2.952], [-2.087, 8.349, -2.952], [-6.262, 4.174, -2.952], [2.087, 4.174, -2.952], [-4.174, 8.349, -1.476], [0.0, 0.0, -1.476], [0.0, 4.174, -1.476], [0.0, 8.349, -1.476], [-4.174, 4.174, -1.476], [-4.174, 10.436, 0.0], [0.0, 2.087, 0.0], [0.0, 6.262, 0.0], [-4.174, 2.087, 0.0], [-4.174, 6.262, 0.0], [-2.087, 6.262, 1.476], [-2.087, 10.436, 1.476], [-6.262, 6.262, 1.476], [2.087, 6.262, 1.476], [-2.087, 2.087, 1.476], [-2.087, 8.349, 2.952], [-6.262, 4.174, 2.952], [2.087, 4.174, 2.952], [2.087, 8.349, 2.952], [-2.087, 4.174, 2.952], [0.0, 4.174, 4.428], [0.0, 8.349, 4.428], [-4.174, 4.174, 4.428], [-4.174, 8.349, 4.428], [0.0, 0.0, 4.428], [0.009, 6.277, 5.925], [-4.184, 2.069, 5.925], [-4.24, 6.266, 5.905], [-4.175, 10.435, 5.903], [0.064, 2.082, 5.906], [-6.262, 6.263, 7.501], [2.108, 6.241, 7.401], [-2.038, 2.029, 7.307], [-2.139, 6.319, 7.306], [-2.11, 10.457, 7.4], [-2.091, 4.174, 8.659], [-6.386, 4.129, 8.951], [-6.144, 8.396, 8.956], [-2.234, 8.346, 8.92], [2.221, 8.35, 8.922], [-0.008, 8.342, 10.093], [-4.128, 3.955, 10.192], [-0.059, 4.39, 10.19], [-4.109, 8.809, 10.772], [-4.255, 12.08, 10.772], [0.597, 6.761, 12.177], [-0.628, 9.912, 12.178], [-1.566, 2.545, 12.213], [-2.64, 5.779, 12.212], [1.631, 3.635, 12.352], [-5.837, 4.69, 12.35], [-3.681, 3.644, 13.045], [-0.525, 4.68, 13.046], [-2.707, 10.914, 13.128], [2.674, 5.759, 13.139], [0.492, 1.574, 13.191], [1.532, 8.888, 13.17], [-1.565, 7.787, 13.17], [-4.696, 6.75, 13.194], [-0.553, 9.891, 14.857], [0.518, 6.784, 14.859], [-3.655, 8.851, 14.868], [3.624, 7.819, 14.869], [-1.592, 2.596, 14.896], [-2.618, 5.731, 14.896], [1.56, 3.657, 14.949], [-5.768, 4.668, 14.947], [-1.574, 7.82, 16.503], [-0.538, 4.695, 16.501], [2.602, 5.744, 16.489], [-4.696, 6.782, 16.533], [-3.67, 3.632, 16.5], [1.54, 8.856, 16.502], [0.491, 1.546, 16.531], [-2.633, 10.931, 16.49], [-3.658, 8.866, 18.201], [-2.614, 5.732, 18.209], [0.511, 6.776, 18.203], [1.557, 3.648, 18.212], [-5.748, 4.683, 18.211], [-0.533, 9.906, 18.204], [-1.578, 2.602, 18.206], [3.642, 7.814, 18.197], [2.609, 5.732, 19.852], [-4.696, 6.78, 19.875], [-1.57, 7.822, 19.861], [-0.524, 4.692, 19.87], [0.524, 1.563, 19.872], [-2.606, 10.952, 19.863], [-3.654, 3.653, 19.866], [1.562, 8.868, 19.854], [0.514, 6.773, 21.548], [1.566, 3.647, 21.577], [-3.644, 8.854, 21.564], [-2.608, 5.741, 21.572], [-1.556, 2.625, 21.566], [3.665, 7.831, 21.541], [-5.729, 4.706, 21.573], [-0.517, 9.913, 21.565]]}, "structure_relaxed_in_r2scan": {"lattice_angstrom": [[4.174, 8.349, 0.0], [-8.349, 4.174, 0.0], [3.651, -1.935, 38.201]], "species": ["Nb", "Nb", "Nb", "Nb", "Nb", "Nb", "Nb", "Nb", "Nb", "Nb", "Nb", "Nb", "Nb", "Nb", "Nb", "Nb", "P", "P", "P", "P", "P", "P", "P", "In", "In", "In", "In", "In", "P", "P", "P", "P", "P", "In", "In", "In", "In", "In", "P", "P", "P", "P", "P", "In", "In", "In", "In", "In", "P", "P", "P", "P", "P", "In", "In", "In", "In", "In", "P", "P", "P", "P", "P", "In", "In", "In", "In", "In", "P", "P", "P", "P", "P", "In", "In", "In", "In", "In", "P", "P", "P", "P", "P", "In", "In", "In", "In", "In", "P", "P", "P", "P", "P", "In", "In", "In", "In", "In", "P", "P", "P", "P", "P", "P", "Nb", "Nb", "Nb", "Nb", "Nb", "Nb", "Nb", "Nb", "Nb", "Nb", "Nb", "Nb", "Nb", "Nb", "Nb", "Nb", "Nb", "Nb", "Nb", "Nb", "Nb", "Nb", "Nb", "Nb", "Nb", "Nb", "Nb", "Nb", "Nb", "Nb", "Nb", "Nb", "Nb", "Nb", "Nb", "Nb", "Nb", "Nb", "Nb", "Nb", "Nb", "Nb", "Nb", "Nb", "Nb", "Nb", "Nb", "Nb"], "cartesian_positions_angstrom": [[-2.106, 10.772, -15.175], [2.106, 8.671, -15.147], [-1.037, 7.641, -15.153], [-7.295, 5.561, -15.111], [0.018, 4.516, -15.088], [-3.14, 3.473, -15.07], [-4.192, 6.62, -15.096], [-5.232, 9.735, -15.07], [-3.128, 8.67, -13.462], [-6.288, 7.659, -13.412], [0.03, 9.726, -13.422], [-4.171, 11.804, -13.408], [-5.203, 4.522, -13.373], [1.026, 6.596, -13.38], [-2.097, 5.551, -13.237], [-1.049, 2.439, -13.212], [-2.081, 10.746, -12.53], [2.095, 8.628, -12.518], [-1.024, 7.686, -12.494], [-7.317, 5.526, -12.408], [0.053, 4.541, -12.365], [-3.176, 3.479, -12.342], [-4.221, 6.701, -12.316], [2.625, 6.322, -10.605], [-2.129, 6.133, -10.373], [-1.668, 2.171, -10.312], [-6.112, 6.248, -10.235], [-2.89, 10.433, -10.108], [2.077, 4.264, -8.962], [2.088, 8.35, -8.945], [-2.134, 8.282, -8.914], [-6.24, 4.15, -8.805], [-2.07, 4.167, -8.741], [0.002, 8.358, -7.471], [-4.168, 4.127, -7.31], [-4.209, 8.31, -7.397], [-0.06, 0.045, -7.373], [0.056, 4.217, -7.357], [-4.178, 2.033, -5.893], [-4.183, 6.251, -5.892], [-4.176, 10.433, -5.931], [0.005, 2.118, -5.892], [0.008, 6.307, -5.911], [2.087, 6.262, -4.428], [-2.087, 2.087, -4.428], [-2.087, 6.262, -4.428], [-2.087, 10.436, -4.428], [-6.262, 6.262, -4.428], [2.087, 8.349, -2.952], [-2.087, 4.174, -2.952], [-2.087, 8.349, -2.952], [-6.262, 4.174, -2.952], [2.087, 4.174, -2.952], [-4.174, 8.349, -1.476], [0.0, 0.0, -1.476], [0.0, 4.174, -1.476], [0.0, 8.349, -1.476], [-4.174, 4.174, -1.476], [-4.174, 10.436, 0.0], [0.0, 2.087, 0.0], [0.0, 6.262, 0.0], [-4.174, 2.087, 0.0], [-4.174, 6.262, 0.0], [-2.087, 6.262, 1.476], [-2.087, 10.436, 1.476], [-6.262, 6.262, 1.476], [2.087, 6.262, 1.476], [-2.087, 2.087, 1.476], [-2.087, 8.349, 2.952], [-6.262, 4.174, 2.952], [2.087, 4.174, 2.952], [2.087, 8.349, 2.952], [-2.087, 4.174, 2.952], [0.0, 4.174, 4.428], [0.0, 8.349, 4.428], [-4.174, 4.174, 4.428], [-4.174, 8.349, 4.428], [0.0, 0.0, 4.428], [0.011, 6.28, 5.919], [-4.186, 2.069, 5.919], [-4.244, 6.266, 5.895], [-4.174, 10.436, 5.903], [0.07, 2.084, 5.895], [-6.261, 6.264, 7.5], [2.107, 6.246, 7.413], [-2.03, 2.023, 7.297], [-2.144, 6.326, 7.298], [-2.106, 10.453, 7.413], [-2.088, 4.174, 8.631], [-6.382, 4.138, 8.956], [-6.141, 8.39, 8.959], [-2.234, 8.335, 8.922], [2.231, 8.365, 8.922], [-0.002, 8.35, 10.093], [-4.109, 3.956, 10.169], [-0.068, 4.396, 10.169], [-4.093, 8.85, 10.761], [-4.256, 12.026, 10.756], [0.616, 6.783, 12.136], [-0.635, 9.909, 12.136], [-1.563, 2.547, 12.143], [-2.637, 5.795, 12.135], [1.641, 3.664, 12.35], [-5.842, 4.677, 12.355], [-3.671, 3.646, 13.005], [-0.53, 4.699, 13.004], [-2.691, 10.904, 13.139], [2.667, 5.783, 13.143], [0.51, 1.598, 13.205], [1.541, 8.899, 13.195], [-1.567, 7.793, 13.19], [-4.711, 6.742, 13.206], [-0.55, 9.895, 14.853], [0.532, 6.79, 14.85], [-3.667, 8.86, 14.812], [3.65, 7.825, 14.821], [-1.571, 2.584, 14.854], [-2.622, 5.753, 14.847], [1.575, 3.661, 14.952], [-5.774, 4.673, 14.957], [-1.564, 7.817, 16.472], [-0.526, 4.701, 16.464], [2.614, 5.744, 16.475], [-4.691, 6.78, 16.529], [-3.665, 3.634, 16.467], [1.548, 8.86, 16.479], [0.5, 1.554, 16.528], [-2.63, 10.932, 16.477], [-3.654, 8.852, 18.164], [-2.62, 5.726, 18.114], [0.517, 6.766, 18.128], [1.556, 3.636, 18.159], [-5.757, 4.688, 18.169], [-0.533, 9.91, 18.131], [-1.579, 2.602, 18.11], [3.647, 7.823, 18.167], [2.593, 5.717, 19.801], [-4.7, 6.767, 19.847], [-1.57, 7.801, 19.768], [-0.541, 4.684, 19.81], [0.509, 1.561, 19.852], [-2.61, 10.938, 19.819], [-3.65, 3.643, 19.805], [1.549, 8.861, 19.773], [0.504, 6.754, 21.441], [1.544, 3.624, 21.502], [-3.667, 8.844, 21.461], [-2.616, 5.71, 21.478], [-1.571, 2.595, 21.45], [3.646, 7.819, 21.445], [-5.738, 4.679, 21.504], [-0.517, 9.898, 21.446]]}}, {"contact_face": "(211)", "contact_strains_percent": [3.2, -5.2], "area_angstrom2": 52.3, "formula": "In24Nb35P29", "electron_barrier_eV": 0.32, "hole_barrier_eV": 1.02, "interface_energy_J_per_m2": -0.5, "rough_electron_barriers_at_the_semiconductors_upper_and_lower_faces_from_the_field_in_its_middle_eV": [0.19, 0.45], "k_mesh": [6, 4, 1], "largest_force_eV_per_angstrom": 0.09, "relaxation_settled": true, "thickest_mixed_layer_angstrom": 2.3, "contact_atoms": 35, "contact_atoms_over_3.6_angstrom_from_the_semiconductors": 12, "structure_from_the_learned_potential": {"lattice_angstrom": [[4.174, 4.174, 0.0], [-8.349, 4.174, 0.0], [-0.695, 2.909, 36.968]], "species": ["Nb", "Nb", "Nb", "Nb", "P", "Nb", "Nb", "Nb", "Nb", "Nb", "Nb", "Nb", "P", "P", "P", "In", "In", "In", "P", "P", "P", "In", "In", "In", "P", "P", "P", "In", "In", "In", "P", "P", "P", "In", "In", "In", "P", "P", "P", "In", "In", "In", "P", "P", "P", "In", "In", "In", "P", "P", "P", "In", "In", "In", "P", "P", "P", "In", "In", "In", "Nb", "P", "P", "P", "Nb", "Nb", "Nb", "P", "Nb", "Nb", "Nb", "Nb", "Nb", "Nb", "Nb", "Nb", "Nb", "Nb", "Nb", "Nb", "Nb", "Nb", "Nb", "Nb", "Nb", "Nb", "Nb", "Nb"], "cartesian_positions_angstrom": [[-4.871, 4.34, -15.533], [0.443, 3.196, -15.508], [-2.811, 6.395, -15.481], [-1.659, 1.074, -15.448], [-7.522, 4.697, -14.804], [-0.597, 5.558, -14.243], [-2.521, 3.247, -14.224], [-5.752, 6.494, -13.966], [-6.239, 3.647, -12.884], [-0.184, 1.703, -12.814], [-3.458, 5.281, -12.642], [1.418, 4.588, -12.546], [-1.033, 4.038, -12.308], [-3.971, 2.78, -12.14], [-4.506, 7.613, -12.019], [1.855, 1.968, -10.684], [-2.074, 6.291, -10.266], [-1.811, 2.124, -10.277], [2.014, 4.062, -8.971], [-6.208, 4.261, -8.872], [-2.062, 4.187, -8.779], [-4.174, 4.196, -7.334], [4.139, 4.163, -7.485], [0.053, 4.154, -7.347], [-4.171, 6.3, -5.91], [-0.005, 2.04, -5.918], [-4.17, 2.083, -5.898], [-2.087, 2.087, -4.428], [-2.087, 6.262, -4.428], [-6.262, 6.262, -4.428], [-2.087, 4.174, -2.952], [-6.262, 4.174, -2.952], [2.087, 4.174, -2.952], [4.174, 4.174, -1.476], [0.0, 4.174, -1.476], [-4.174, 4.174, -1.476], [0.0, 2.087, 0.0], [-4.174, 2.087, 0.0], [-4.174, 6.262, 0.0], [-2.087, 6.262, 1.476], [2.087, 2.087, 1.476], [-2.087, 2.087, 1.476], [-6.262, 4.174, 2.952], [2.087, 4.174, 2.952], [-2.087, 4.174, 2.952], [0.0, 4.174, 4.428], [-4.174, 4.174, 4.428], [0.0, 0.0, 4.428], [-4.101, 2.07, 5.902], [-4.233, 6.279, 5.886], [-0.017, 2.083, 5.959], [2.071, 2.128, 7.438], [-2.074, 2.051, 7.504], [-2.087, 6.237, 7.227], [-6.066, 4.108, 8.729], [-2.235, 4.253, 8.815], [1.997, 4.134, 9.091], [-8.04, 4.068, 10.199], [-0.424, 4.844, 10.421], [-4.175, 4.036, 10.583], [2.045, 4.121, 11.72], [-5.785, 5.862, 11.877], [-1.409, 2.286, 12.304], [-2.231, 6.996, 12.379], [0.503, 0.71, 12.909], [-4.066, 2.141, 12.892], [-2.222, 4.443, 13.079], [2.994, 3.112, 13.801], [-5.234, 4.504, 14.238], [0.125, 3.324, 14.302], [-2.019, 1.274, 14.571], [-3.088, 6.525, 14.622], [-2.963, 3.59, 15.757], [-0.766, 5.577, 15.764], [0.182, 0.375, 15.904], [2.228, 2.407, 16.022], [-5.916, 3.623, 17.217], [-0.714, 2.638, 17.178], [-3.84, 5.706, 17.306], [1.375, 4.726, 17.23], [1.494, 1.656, 18.68], [-1.614, 4.842, 18.599], [3.605, 3.791, 18.689], [-3.684, 2.762, 18.629], [0.654, 3.998, 19.846], [-2.48, 7.017, 20.049], [-1.463, 1.873, 20.03], [-4.614, 4.98, 20.047]]}, "structure_relaxed_in_r2scan": {"lattice_angstrom": [[4.174, 4.174, 0.0], [-8.349, 4.174, 0.0], [-0.7, 2.785, 36.94]], "species": ["Nb", "Nb", "Nb", "Nb", "P", "Nb", "Nb", "Nb", "Nb", "Nb", "Nb", "Nb", "P", "P", "P", "In", "In", "In", "P", "P", "P", "In", "In", "In", "P", "P", "P", "In", "In", "In", "P", "P", "P", "In", "In", "In", "P", "P", "P", "In", "In", "In", "P", "P", "P", "In", "In", "In", "P", "P", "P", "In", "In", "In", "P", "P", "P", "In", "In", "In", "Nb", "P", "P", "P", "Nb", "Nb", "Nb", "P", "Nb", "Nb", "Nb", "Nb", "Nb", "Nb", "Nb", "Nb", "Nb", "Nb", "Nb", "Nb", "Nb", "Nb", "Nb", "Nb", "Nb", "Nb", "Nb", "Nb"], "cartesian_positions_angstrom": [[-4.884, 4.39, -15.548], [0.408, 3.257, -15.474], [-2.82, 6.408, -15.5], [-1.7, 1.127, -15.457], [-7.575, 4.686, -14.799], [-0.618, 5.599, -14.235], [-2.559, 3.256, -14.225], [-5.786, 6.529, -13.972], [-6.222, 3.686, -12.9], [-0.172, 1.686, -12.78], [-3.461, 5.319, -12.652], [1.408, 4.577, -12.541], [-1.04, 4.045, -12.329], [-3.986, 2.812, -12.099], [-4.509, 7.564, -12.004], [1.766, 1.999, -10.594], [-1.975, 6.238, -10.294], [-1.757, 2.1, -10.267], [2.012, 4.077, -8.925], [-6.2, 4.212, -8.901], [-2.044, 4.164, -8.779], [-4.166, 4.182, -7.356], [4.164, 4.137, -7.483], [0.044, 4.154, -7.316], [-4.171, 6.281, -5.909], [-0.002, 2.026, -5.911], [-4.172, 2.089, -5.886], [-2.087, 2.087, -4.428], [-2.087, 6.262, -4.428], [-6.262, 6.262, -4.428], [-2.087, 4.174, -2.952], [-6.262, 4.174, -2.952], [2.087, 4.174, -2.952], [4.174, 4.174, -1.476], [0.0, 4.174, -1.476], [-4.174, 4.174, -1.476], [0.0, 2.087, 0.0], [-4.174, 2.087, 0.0], [-4.174, 6.262, 0.0], [-2.087, 6.262, 1.476], [2.087, 2.087, 1.476], [-2.087, 2.087, 1.476], [-6.262, 4.174, 2.952], [2.087, 4.174, 2.952], [-2.087, 4.174, 2.952], [0.0, 4.174, 4.428], [-4.174, 4.174, 4.428], [0.0, 0.0, 4.428], [-4.102, 2.071, 5.907], [-4.23, 6.276, 5.878], [-0.02, 2.088, 5.946], [2.069, 2.146, 7.424], [-2.065, 2.055, 7.513], [-2.095, 6.217, 7.227], [-6.06, 4.112, 8.675], [-2.201, 4.256, 8.848], [2.031, 4.139, 9.083], [-7.978, 4.088, 10.21], [-0.383, 4.827, 10.466], [-4.201, 3.969, 10.524], [2.146, 4.14, 11.712], [-5.632, 5.889, 11.886], [-1.399, 2.324, 12.288], [-2.214, 7.037, 12.366], [0.586, 0.816, 12.922], [-4.083, 2.198, 12.925], [-2.248, 4.476, 13.052], [3.019, 3.247, 13.832], [-5.184, 4.48, 14.283], [0.096, 3.372, 14.319], [-2.032, 1.348, 14.559], [-3.084, 6.538, 14.603], [-2.979, 3.58, 15.79], [-0.794, 5.574, 15.782], [0.178, 0.392, 15.901], [2.196, 2.412, 15.981], [-5.923, 3.615, 17.256], [-0.745, 2.628, 17.191], [-3.856, 5.706, 17.285], [1.342, 4.731, 17.217], [1.486, 1.64, 18.649], [-1.627, 4.815, 18.604], [3.584, 3.774, 18.642], [-3.709, 2.726, 18.621], [0.635, 3.944, 19.852], [-2.501, 6.942, 20.042], [-1.494, 1.826, 20.019], [-4.643, 4.914, 20.021]]}}, {"contact_face": "(110)", "contact_strains_percent": [3.2, -2.7], "area_angstrom2": 69.7, "formula": "In32Nb48P38", "electron_barrier_eV": 0.45, "hole_barrier_eV": 0.89, "interface_energy_J_per_m2": -0.48, "rough_electron_barriers_at_the_semiconductors_upper_and_lower_faces_from_the_field_in_its_middle_eV": [0.8, 0.1], "k_mesh": [4, 4, 1], "largest_force_eV_per_angstrom": 0.233, "relaxation_settled": true, "thickest_mixed_layer_angstrom": 1.1, "contact_atoms": 48, "contact_atoms_over_3.6_angstrom_from_the_semiconductors": 19, "structure_from_the_learned_potential": {"lattice_angstrom": [[8.349, 0.0, 0.0], [0.0, 8.349, 0.0], [2.519, 0.543, 37.213]], "species": ["Nb", "Nb", "Nb", "Nb", "Nb", "Nb", "Nb", "Nb", "Nb", "P", "P", "P", "P", "Nb", "Nb", "Nb", "Nb", "Nb", "P", "In", "In", "In", "In", "P", "P", "P", "P", "In", "In", "In", "In", "P", "P", "P", "P", "In", "In", "In", "In", "P", "P", "P", "P", "In", "In", "In", "In", "P", "P", "P", "P", "In", "In", "In", "In", "P", "P", "P", "P", "In", "In", "In", "In", "P", "P", "P", "P", "In", "In", "In", "In", "P", "P", "P", "P", "In", "In", "In", "In", "P", "P", "Nb", "Nb", "Nb", "Nb", "Nb", "Nb", "Nb", "P", "P", "P", "Nb", "Nb", "Nb", "Nb", "Nb", "Nb", "Nb", "Nb", "Nb", "Nb", "Nb", "Nb", "Nb", "Nb", "Nb", "Nb", "Nb", "Nb", "Nb", "Nb", "Nb", "Nb", "Nb", "Nb", "Nb", "Nb", "Nb"], "cartesian_positions_angstrom": [[7.011, 0.62, -14.91], [1.401, 7.108, -14.83], [6.961, 3.305, -14.586], [1.475, 1.517, -14.627], [1.395, 4.331, -14.562], [4.272, 5.084, -14.477], [4.175, 7.854, -14.518], [7.034, 6.171, -14.354], [4.215, 2.327, -14.324], [0.082, 8.157, -12.986], [2.61, 6.134, -12.927], [8.156, 4.63, -12.618], [5.323, 6.493, -12.479], [8.362, 2.21, -12.362], [5.954, 0.567, -12.469], [2.549, 0.361, -12.35], [5.747, 4.038, -12.058], [2.399, 3.731, -12.057], [4.197, 2.116, -11.677], [1.424, 6.354, -10.438], [6.957, 6.403, -10.314], [6.81, 2.024, -9.981], [1.425, 1.941, -9.931], [2.161, 4.241, -9.078], [6.168, 4.278, -9.026], [2.142, 8.205, -8.786], [6.24, 8.285, -8.73], [4.149, 4.224, -7.463], [4.175, 8.352, -7.284], [0.007, 4.177, -7.53], [0.016, 8.298, -7.274], [4.171, 6.236, -5.886], [4.17, 2.15, -5.932], [0.005, 6.177, -5.903], [0.008, 2.122, -5.947], [6.262, 2.087, -4.428], [6.262, 6.262, -4.428], [2.087, 2.087, -4.428], [2.087, 6.262, -4.428], [6.262, 4.174, -2.952], [6.262, 0.0, -2.952], [2.087, 4.174, -2.952], [2.087, 0.0, -2.952], [0.0, 8.349, -1.476], [0.0, 4.174, -1.476], [4.174, 8.349, -1.476], [4.174, 4.174, -1.476], [0.0, 2.087, 0.0], [0.0, 6.262, 0.0], [4.174, 2.087, 0.0], [4.174, 6.262, 0.0], [2.087, 6.262, 1.476], [2.087, 2.087, 1.476], [6.262, 6.262, 1.476], [6.262, 2.087, 1.476], [2.087, 0.0, 2.952], [2.087, 4.174, 2.952], [6.262, 0.0, 2.952], [6.262, 4.174, 2.952], [4.174, 4.174, 4.428], [4.174, 8.349, 4.428], [0.0, 4.174, 4.428], [0.0, 0.0, 4.428], [4.192, 6.266, 5.852], [4.218, 2.081, 5.921], [-0.015, 6.265, 5.935], [-0.058, 2.082, 5.885], [6.29, 2.082, 7.505], [6.199, 6.279, 7.412], [2.047, 2.067, 7.291], [2.147, 6.282, 7.346], [2.159, 4.143, 8.729], [2.16, 0.029, 8.797], [6.216, 4.227, 8.926], [6.25, 8.306, 8.987], [0.141, 4.628, 10.182], [0.151, 7.927, 10.332], [4.084, 3.818, 10.426], [4.11, 0.372, 10.49], [8.143, 2.067, 11.219], [3.148, 6.249, 11.446], [7.575, 3.841, 12.828], [1.041, 6.349, 12.855], [6.915, 0.396, 12.93], [3.78, 2.055, 13.059], [1.202, 1.204, 13.058], [4.118, 4.824, 13.255], [4.054, 7.652, 13.272], [6.649, 6.197, 13.44], [1.624, 3.86, 13.598], [5.984, 2.451, 13.856], [8.144, 2.133, 15.34], [8.117, 7.671, 15.333], [8.199, 4.93, 15.418], [2.579, 5.728, 15.435], [2.505, 0.146, 15.435], [5.362, 6.686, 15.607], [5.373, 3.94, 15.651], [2.646, 2.923, 15.639], [5.269, 0.991, 15.678], [1.177, 3.9, 17.884], [6.777, 2.974, 17.866], [3.985, 2.055, 17.957], [1.14, 6.667, 17.785], [6.736, 5.777, 17.927], [3.93, 4.85, 17.953], [1.169, 1.101, 17.804], [6.773, 0.177, 17.876], [3.917, 7.603, 17.887], [8.153, 4.83, 20.307], [5.404, 3.896, 20.316], [2.572, 3.01, 20.23], [8.114, 7.584, 20.276], [5.397, 6.634, 20.231], [2.549, 5.744, 20.274], [8.045, 2.061, 20.182], [5.357, 1.123, 20.253], [2.526, 0.175, 20.107]]}, "structure_relaxed_in_r2scan": {"lattice_angstrom": [[8.349, 0.0, 0.0], [0.0, 8.349, 0.0], [2.442, 0.547, 37.187]], "species": ["Nb", "Nb", "Nb", "Nb", "Nb", "Nb", "Nb", "Nb", "Nb", "P", "P", "P", "P", "Nb", "Nb", "Nb", "Nb", "Nb", "P", "In", "In", "In", "In", "P", "P", "P", "P", "In", "In", "In", "In", "P", "P", "P", "P", "In", "In", "In", "In", "P", "P", "P", "P", "In", "In", "In", "In", "P", "P", "P", "P", "In", "In", "In", "In", "P", "P", "P", "P", "In", "In", "In", "In", "P", "P", "P", "P", "In", "In", "In", "In", "P", "P", "P", "P", "In", "In", "In", "In", "P", "P", "Nb", "Nb", "Nb", "Nb", "Nb", "Nb", "Nb", "P", "P", "P", "Nb", "Nb", "Nb", "Nb", "Nb", "Nb", "Nb", "Nb", "Nb", "Nb", "Nb", "Nb", "Nb", "Nb", "Nb", "Nb", "Nb", "Nb", "Nb", "Nb", "Nb", "Nb", "Nb", "Nb", "Nb", "Nb", "Nb"], "cartesian_positions_angstrom": [[7.048, 0.614, -14.949], [1.434, 7.096, -14.881], [6.973, 3.305, -14.655], [1.493, 1.492, -14.695], [1.417, 4.305, -14.642], [4.292, 5.08, -14.607], [4.249, 7.862, -14.61], [7.063, 6.149, -14.435], [4.229, 2.309, -14.454], [0.099, 8.149, -13.008], [2.733, 6.176, -12.991], [8.204, 4.621, -12.679], [5.336, 6.447, -12.579], [8.407, 2.198, -12.415], [5.949, 0.534, -12.491], [2.526, 0.361, -12.397], [5.785, 3.991, -12.218], [2.428, 3.753, -12.187], [4.202, 2.12, -11.813], [1.358, 6.287, -10.459], [6.877, 6.372, -10.305], [6.824, 2.08, -10.05], [1.493, 1.992, -9.985], [2.132, 4.248, -8.983], [6.204, 4.262, -8.933], [2.118, 8.213, -8.843], [6.207, 8.337, -8.788], [4.156, 4.203, -7.421], [4.15, 8.352, -7.321], [0.008, 4.203, -7.457], [-0.005, 8.321, -7.343], [4.172, 6.25, -5.891], [4.165, 2.124, -5.916], [0.0, 6.232, -5.899], [0.004, 2.114, -5.938], [6.262, 2.087, -4.428], [6.262, 6.262, -4.428], [2.087, 2.087, -4.428], [2.087, 6.262, -4.428], [6.262, 4.174, -2.952], [6.262, 0.0, -2.952], [2.087, 4.174, -2.952], [2.087, 0.0, -2.952], [0.0, 8.349, -1.476], [0.0, 4.174, -1.476], [4.174, 8.349, -1.476], [4.174, 4.174, -1.476], [0.0, 2.087, 0.0], [0.0, 6.262, 0.0], [4.174, 2.087, 0.0], [4.174, 6.262, 0.0], [2.087, 6.262, 1.476], [2.087, 2.087, 1.476], [6.262, 6.262, 1.476], [6.262, 2.087, 1.476], [2.087, 0.0, 2.952], [2.087, 4.174, 2.952], [6.262, 0.0, 2.952], [6.262, 4.174, 2.952], [4.174, 4.174, 4.428], [4.174, 8.349, 4.428], [0.0, 4.174, 4.428], [0.0, 0.0, 4.428], [4.209, 6.264, 5.855], [4.222, 2.084, 5.928], [0.003, 6.264, 5.932], [-0.04, 2.087, 5.893], [6.305, 2.087, 7.504], [6.222, 6.258, 7.411], [2.059, 2.084, 7.315], [2.165, 6.277, 7.346], [2.171, 4.161, 8.776], [2.197, 0.029, 8.802], [6.243, 4.221, 8.953], [6.291, 8.294, 8.97], [0.155, 4.638, 10.234], [0.191, 7.93, 10.324], [4.115, 3.878, 10.476], [4.172, 0.36, 10.488], [8.215, 2.045, 11.272], [3.094, 6.333, 11.472], [7.545, 3.811, 12.86], [0.96, 6.361, 12.85], [7.019, 0.339, 12.909], [3.844, 2.106, 13.086], [1.28, 1.196, 13.108], [4.008, 4.896, 13.27], [4.111, 7.691, 13.258], [6.614, 6.164, 13.435], [1.576, 3.911, 13.608], [6.067, 2.327, 13.924], [8.151, 2.098, 15.416], [8.097, 7.638, 15.351], [8.156, 4.877, 15.466], [2.522, 5.74, 15.456], [2.469, 0.172, 15.482], [5.342, 6.685, 15.61], [5.358, 3.966, 15.577], [2.624, 2.943, 15.634], [5.206, 0.982, 15.698], [1.164, 3.905, 17.875], [6.732, 2.975, 17.844], [3.921, 2.05, 17.946], [1.089, 6.664, 17.792], [6.698, 5.771, 17.904], [3.918, 4.84, 17.933], [1.117, 1.102, 17.836], [6.719, 0.18, 17.876], [3.855, 7.579, 17.897], [8.109, 4.812, 20.219], [5.35, 3.895, 20.222], [2.52, 2.976, 20.171], [8.079, 7.572, 20.184], [5.338, 6.661, 20.153], [2.509, 5.743, 20.224], [8.029, 2.061, 20.113], [5.312, 1.14, 20.173], [2.479, 0.148, 20.08]]}}], "notes_on_the_results": {"notes": ["in cells 1, 2 and 3 the two interfaces together are rich in the semiconductor's anions, as the search could choose among a face's endings and add atoms; a real contact with fewer to draw on could have another barrier", "the chemical potentials given are in the middle of the range that the two crystals allow; the search could add or remove atoms at those, as if from a reservoir, and the interface energy includes what that gained; had the two crystals been their only source, with pure elements left over, the same cells would give about −0.3 J/m², or less if those elements reacted in turn", "in 1 of its 3 cells the two crystals have mixed, so the interface isn't abrupt: the barrier there is that of the mixed layer found, and not of the contact's own crystal and face, and the interface energy includes the heat of that reaction, as far as this thin cell and short search let it go"]}, "run_times": ["structure search with the learned potential PET-MAD, 4 runs (88 to 155 atoms): 477 to 771 s each on 16 vCPUs (AMD EPYC).", "r²SCAN relaxation in our DFT code, 3 runs (88 to 152 atoms): 134 to 326 s each on 16 vCPUs (AMD EPYC).", "r²SCAN single point in our DFT code (152 atoms): 335 s on 60 vCPUs (AMD EPYC).", "r²SCAN single point in our DFT code, 2 runs (88 to 118 atoms): 153 to 179 s each on 16 vCPUs (AMD EPYC, Intel Xeon)."]}